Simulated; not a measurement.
{"film": "Ir", "face": "Ir(111)", "precursor": "Ir(C2H4)2(acac)", "co_reactants": ["SiH(CH3)3"], "abbreviations": {"Hacac": "acetylacetone (enol), C5H8O2", "acac": "acetylacetonate, C5H7O2"}, "about": "A calculated cycle of thermal atomic layer deposition (ALD), in growth on one face of the film itself, so it says nothing of nucleation on another material. Its values are calculated, and use a measurement only where they say so. The precursor and the process may never have been tried, and volatility wasn't calculated. * marks an adsorbed species, (g) a gas and (s) a solid. Formulas show which atoms are joined, and no multiple bonds.", "caveat": "In rev-vdW-DF2's tests of this slab with Cl, CO and an adatom, a finer k-mesh than the energies' moved an energy of adsorption by up to 0.02 eV (1.0%), a wider cell (where the site was the same) by 0.05 eV (2.3%), and more held layers by 0.06 eV (2.9%), where the percentages are of those energies' mean size.", "series": ["Thermal ALD on Ir(111) with SiH(CH3)3, in which the metal's precursor changes", "Thermal ALD on Ir(111) from Ir(C2H4)2(acac), in which the co-reactant changes", "Thermal ALD from Ir(C2H4)2(acac) and SiH(CH3)3, in which the film or its face changes"], "conditions": "Ir(C2H4)2(acac) at 10 Pa for 2 s, then SiH(CH3)3 at 100 Pa for 10 s, each followed by 5 s in vacuum.", "method": {"slab": "The slab was cut from the crystal at rev-vdW-DF2's lattice (a = 3.859 Å), and is 11.1 Å thick, with its lowest 67% of atoms held.", "dft": "Plane-wave PAW DFT in our DFT code. Each adsorbed fragment and each step was calculated alone on a slab about 11 to 14 Å wide. Learned potentials proposed poses and paths, and rev-vdW-DF2 gave the structures and the adsorbates' harmonic vibrations. r²SCAN+rVV10, optB88-vdW and RPBE are single points on those. optB88-vdW is close kin to rev-vdW-DF2, so their agreement shows little. RPBE has no dispersion, and can leave a molecule unbound on those structures, which acts as a false barrier to its landing, so its kinetics means little for bulky precursors.", "network": "The steps were listed by rule: the loss of each ligand, the scissions of small fragments, chosen transfers of H and of ligands, and the ways to volatile products. A step outside that list may be faster. A metal complex or silane that any of our cycles doses is taken only in the pose in which it lands, even where a step makes it on the face. Some have a form that is lower by 0.2 to about 2 eV, so such a step can be far too slow. A larger ligand breaks down only by the one or two routes that a rough search with the learned potential PET-MAD found easiest, and takes H in one order. That choice matters: for one Ru precursor, adding other cycles' carbon fragments cut the growth 7 to 600 times, and the precursor's own deposition thousands of times.", "rates": "Harmonic transition-state theory, on the adsorbates' own modes less a saddle's lowest, with those under 50 cm⁻¹ raised to that, and ideal gases with their full entropy. There's no tunnelling, and equivalent paths count once. Diffusion and a molecule's landing in its adsorbed state are assumed to have no barrier. An atom joins or leaves a solid, with no barrier, as a bare adatom. On a flat face a lone one usually lies well above the solid, so the last ligand may leave more easily at a real step or island. A metal atom can also do so with one of the face's O, as at a kink, and in a further run with one halogen. Either can give etching, which may or may not be real. Where DFT's layers of a compound film's own elements, or of Al or Zn, gather into islands, atoms also pass straight between those and the solids, which can speed etching as well as growth, though a step's values are a lone adatom's. Other atoms first have to leave theirs.", "simulation": "Our own mean-field rate equations, with 15 sites a nm² and nothing fitted to measurements, ran from the clean face for up to 100 cycles. Residues can go on building up for thousands, so even a growth that isn't marked as still changing may later fall, or stop. By-products never return, one with a metal, Si or B but no C or H leaves no faster than its vapour pressure in that functional allows (where it isn't also a reactant, and the calculated solids and 100 Pa of O2 can make it up; RPBE's is often many powers of ten above the others', and can give false etching), and the face keeps its structure. In a cycle, residues stay on top and block the face, and a solid that their chemical potentials favour is only noted. The precursor was also run by itself, on the steps that all its cycles on this face share, and once more with its metal's carbides, nitrides, oxides and phosphides free to grow and one atomic layer of the film within reach. Any carbon of its own can also become graphite, with no barrier, in a third such run, and in no other. In those three its own O, and its N except on a nitride, are crowded as its other fragments are. No other solid has a surface of its own, so the model can miss the growth of an oxide that ends a real window. The cycles ended sooner only where they repeated exactly, or were very slow to integrate. Any others are marked as still changing if their deposit varied by over 5% plus 0.005 atoms a nm² in the last 30, unless they swing. A swing's mean can depend on the time steps. Si or B that nothing takes up stays adsorbed, so its dose limits itself by assumption. Bare foreign adatoms that are under 1e-20 a site name no solid, unless the face also holds islands of them, or bare carbon chains.", "crowding": "A fragment's binding weakens as in DFT's layers of it, or of one with the same two or more atoms other than H, and steeply beyond the densest, which a small cell can make too sharp for a large ligand. Any other, and NH3, is raised by the layer's spreading pressure times its van der Waals footprint, and if it's volatile by at most its binding. Any attraction in DFT's layers is left out, unless single atoms gather into islands. A gas with a calculated vapour pressure counts as volatile above 1e-4 Pa, a sharp switch that can itself start or stop the growth. Only this cycle's own layers lend their curves, so another cycle on this face may crowd the same fragment differently. A molecule that may lie on top of the layer takes almost no room, so one that evaporates slowly can pile up past a layer. A metal complex's saddle is raised as its reactants are, and any other by the mean of its two sides. There are no hydrogen bonds between unlike species, so NH3 and H2O are hindered too much. In 5678 of our rev-vdW-DF2 calculations of a fragment or a saddle in a layer of another, made after this rule was chosen, the mean rise was 0.52 eV, and 0.80 eV by this rule, whose mean error was 0.50 eV (77% of the rises' mean size). 40% of those layers were of O, CO, Cl or F, and 75% on pure metals. A full layer can jam, since a step's products need their whole size in it, which can give a false lack of growth. Growth can be very sensitive to those sizes: making one residue 7% smaller cut one cycle's a hundredfold, and giving fragments that differ only in H their own sizes, in place of one, moved some onsets by over 200 K, in several functionals alike. The model also assumes that H crowds only H, that bare metal atoms crowd only each other, that a co-reactant's own O, N, halogen, Si, B, Al or Zn species crowd only each other (but for O beside a halide or oxide precursor), and that all the rest crowd each other. In DFT's layers those groups do crowd each other. The assumption stands in for a real layer's defects and for reactions on top of it, so the groups' amounts can add up to more than a real face holds. One further run has a single group. Where a layer was calculated in two cells, and its lone fragment binds more strongly in the wider one than in the narrower, that gain is left out, as is any smaller repulsion."}, "checks_against_measurements": ["This model missed our pass mark against published processes (70% of each outcome right, and temperatures within 50 K, better than guessing their median and 75% in order). So did an earlier version, whose cases guided its changes. It ran at its own doses, on flat faces, and is fitted to no case, but wasn't built blind to any. Growth counted, self-limited or not, at any temperature that the paper tried, unless one foreign solid stayed favoured. The figures are rev-vdW-DF2's. Its new cases are too few for a pass. Of 6 processes that grew the metal, it grew it in 3, but all of those are just old cases with one more dose. In 6 that grew an oxide or a nitride, it grew no metal, but nothing else either. For 7 precursors, its temperatures of decomposition were a mean 219 K from the published ones (42% of the absolute temperature; +162 K with its sign), or 120 K (23%; +40 K) if their carbon can become graphite, against 85 K for guessing their median. Many of the published ones are only upper bounds, and one is disputed. On the old cases, which are no test of the changes, it grew the metal in 19 of the 24 that did (RPBE in 4, and rev-vdW-DF2 in 2 if every adsorbate crowds every other), and wrongly in 3 of the 11 that didn't. It was off by 78 K (16%; +58 K) in 18 lowest reported temperatures of growth, against 47 K for guessing, and by 267 K (50%; +255 K) in 8 of decomposition, or 126 K (24%; +37 K) with graphite, against 86 K. Temperatures outside 50 to 650 °C count as those ends, and without graphite 9 of the 15 precursors didn't decompose below 650 °C. Most of the processes that grew the metal burn the ligands of Ru, Rh or Ir, and none confirms the model's growth from a chloride, or of a silicide or an aluminide.", "Against the tabulated enthalpies of 26 whole reactions of 12 precursors (halides, carbonyls and RuO₄), for each molecule of precursor, the mean absolute error was 1.57 eV (47% of the mean size) in rev-vdW-DF2, 1.59 (47%) in r²SCAN+rVV10, 1.94 (57%) in optB88-vdW and 1.76 (52%) in RPBE. Every one was too far uphill in every method, so the methods' spread doesn't show this error. VASP repeated three of them in all but RPBE, and was a further 0.05 to 0.36 eV uphill (2% to 13% of the error). In rev-vdW-DF2, 93 differences between them of over 0.3 eV (5.1 on average) were 15% off, and 95% had the right sign. So rev-vdW-DF2 missed our pass mark (0.5 eV and 15%). For 3 that burn two precursors' ligands, the mean absolute error was 5.53 eV (8.9% of the mean size) in rev-vdW-DF2, 4.46 (7.1%) in r²SCAN+rVV10, 5.67 (9.1%) in optB88-vdW and 4.88 (7.8%) in RPBE. So rev-vdW-DF2 missed our pass mark (the same).", "Against 15 barriers of small molecules on Ru, Rh, Ir and NiAl, derived from measurements (three are those of functionals that match molecular beams, one of them RPBE), the mean absolute error was 0.41 eV (46% of the mean size) in rev-vdW-DF2, 0.50 (55%) in r²SCAN+rVV10, 0.35 (39%) in optB88-vdW and 0.16 (18%) in RPBE. On average rev-vdW-DF2 put the 7 from the gas 0.56 eV (77%) too low, the 5 splittings on the surface 0.29 eV (31%) too low and the 3 recombinations 0.28 eV (22%) too high. In rev-vdW-DF2, 29 differences between them of over 0.2 eV (0.87 on average) were 58% off, and 86% had the right sign. So rev-vdW-DF2 missed our pass mark (0.2 eV and 25%, with differences under 50% off and 85% right in sign). RPBE met it. Trends between faces are barely tested. No measured case had a halogen, a precursor or a large ligand, or was on Mo or a silicide.", "Against 9 binding energies of H, O and small molecules on Ru, Rh and Ir, derived from measurements, the mean absolute error was 0.33 eV (29% of the mean size) in rev-vdW-DF2, 0.49 (43%) in r²SCAN+rVV10, 0.33 (29%) in optB88-vdW and 0.29 (25%) in RPBE. In rev-vdW-DF2, all of them were too strong. RPBE's error is mostly that of NH₃ and two alkanes, which it binds too weakly or not at all. In rev-vdW-DF2, 7 differences between them of over 0.2 eV (0.61 on average) were 25% off, and 100% had the right sign. So rev-vdW-DF2 missed our pass mark (0.2 eV and 25%, with differences under 50% off and 85% right in sign). Trends between faces are barely tested. No measured case had a halogen, a precursor or a large ligand, or was on Mo or a compound."], "this_network": {"fragments": 72, "steps": {"with a saddle": 89, "with no saddle on their lowest proposed path": 8, "with an estimated top": 8, "dropped, since a fragment of theirs falls apart by itself": 7}, "layers": 14}, "how_steps_are_given": "Each functional's list is the reaction energy and the barrier (electronic, in eV), and log10 of the rate constant per second at 200, 300 and 400 °C. All are for the bare face, and count from reactants that lie apart, so crowding changes them. A rate is the constant times each reactant's coverage, and a landing's is for one site at its dose's pressure. The bonds and the prefactor are rev-vdW-DF2's, and the prefactor goes with the electronic barrier at 300 °C. The lists of fastest steps rank only scissions, chosen transfers and desorption, and not additions or most other reverse steps, which may be faster.", "cycle": {"simulation": "rev-vdW-DF2's at 350 °C", "outcome": "unlimited growth, with solid C favoured", "its last cycle's balance for each Ir atom, to two figures, without traces but with side reactions, which an endless supply of gas can make huge": "Ir(C2H4)2(acac)(g) → Ir(s) + 1.9 C2H4(g) + 1.6 C2H2(g) + 2 CO(g) + 2.1 H2(g)", "route": "One closed route along that cycle's net flows, for one unit of Ir. Others run beside it, so its net reaction needn't be the balance. On balance this route takes up no SiH(CH3)3.", "net": {"reaction": "Ir(C2H4)2(acac)(g) → Ir(s) + 2 C2H4(g) + 3/2 C2H2(g) + 2 CO(g) + 2 H2(g)", "electronic energy, and free energy at 200, 300 and 400 °C with each gas at 1 bar, in eV": {"rev-vdW-DF2": [6.45, 1.0, 0.03, -0.94], "r²SCAN+rVV10": [7.11, 1.66, 0.69, -0.28], "optB88-vdW": [6.29, 0.84, -0.13, -1.09], "RPBE": [5.42, -0.04, -1.0, -1.97]}, "agreement": "The functionals disagree on the sign at 300 °C, where they differ by up to 1.69 eV, or 365% of its mean size.", "by_other_methods": {"about": "Enthalpy at 298 K, partly from measurement. The gases and the solid's free atoms are in each method, in Gaussians, with rev-vdW-DF2's vibrations. The atoms condense by their elements' measured enthalpies of sublimation (CRC Handbook, 2000), and a compound forms from its elements in rev-vdW-DF2. It has no spin–orbit coupling, whose lowering of a heavy atom would put deposition further downhill. No rate or simulation uses it. Against the tabulated enthalpies of 12 reductions of gaseous halides and oxides by H₂, the mean absolute error was 0.46 eV (20% of the mean size) in ωB97M-V, 0.55 (23%) in ωB97M(2) and 0.35 (15%) in CCSD(T). So ωB97M-V missed our pass mark (0.5 eV and 15%). On the 26 reactions by which the slabs' methods were checked, the mean absolute error was 0.72 eV (21% of the mean size) in ωB97M-V, 0.85 (25%) in ωB97M(2) and 0.32 (9.4%) in CCSD(T). On the 3 that burn ligands, the mean absolute error was 1.68 eV (2.7% of the mean size) in ωB97M-V, 1.68 (2.7%) in ωB97M(2) and 0.32 (2.1%) in CCSD(T) (on the 1 that gave a value). No scored case had Rh or Ir.", "enthalpy_at_25_°C_eV": {"CCSD(T)": 4.94, "ωB97M-V": 5.03, "ωB97M(2)": 5.62}}}, "doses": [{"dose": "Ir(C2H4)2(acac)", "sum": "Ir(C2H4)2(acac)(g) → Ir(s) + 2 C2H4(g) + 3/2 C2H2(g) + 2 CO(g) + 2 H2(g)", "steps": [{"step": "Ir(C2H4)2(acac)(g) → Ir(C2H4)2(acac)*", "rev-vdW-DF2": [-2.49, 0.0, 3.6, 3.6, 3.6], "r²SCAN+rVV10": [-3.06, 0.0, 3.6, 3.6, 3.6], "optB88-vdW": [-2.48, 0.0, 3.6, 3.6, 3.6], "RPBE": [0.33, 0.33, -7.3, -6.5, -6.0]}, {"step": "Ir(C2H4)2(acac)* → Ir(CH3C(O)CC(CH3)O)(C2H4)2* + H*", "rev-vdW-DF2": [-0.61, 0.67, 8.8, 9.7, 10.4], "r²SCAN+rVV10": [-0.7, 0.67, 8.8, 9.7, 10.4], "optB88-vdW": [-0.52, 0.78, 7.6, 8.8, 9.6], "RPBE": [-0.67, 0.61, 9.4, 10.3, 10.9], "bonds_at_the_saddle": "C–H 1.59 Å", "log10_prefactor": 15.6}, {"step": "Ir(CH3C(O)CC(CH3)O)(C2H4)2* → Ir(C2H4)2* + CH3C(O)CC(CH3)O*", "note": "Its lowest proposed path had no saddle. Any further barrier is the height of a pose on that path over the lowest one.", "rev-vdW-DF2": [-0.29, 0.11, 11.4, 11.6, 11.8], "r²SCAN+rVV10": [-0.39, 0.14, 11.2, 11.4, 11.6], "optB88-vdW": [-0.26, 0.06, 11.9, 12.0, 12.1], "RPBE": [-0.54, 0.1, 11.6, 11.7, 11.9], "log10_prefactor": 12.6}, {"step": "CH3C(O)CC(CH3)O* → CH3C(C)O* + CH3CO*", "rev-vdW-DF2": [-0.19, 0.73, 5.0, 6.3, 7.1], "r²SCAN+rVV10": [-0.17, 0.74, 4.9, 6.2, 7.1], "optB88-vdW": [-0.17, 0.83, 4.0, 5.4, 6.4], "RPBE": [-0.48, 0.88, 3.5, 5.0, 6.0], "bonds_at_the_saddle": "C–C 1.90 Å", "log10_prefactor": 12.7}, {"step": "Ir(C2H4)2* → Ir(C2H4)* + C2H4*", "rev-vdW-DF2": [-0.24, 0.26, 10.0, 10.4, 10.7], "r²SCAN+rVV10": [-0.21, 0.28, 9.7, 10.2, 10.5], "optB88-vdW": [-0.24, 0.27, 9.8, 10.3, 10.6], "RPBE": [-0.31, 0.32, 9.4, 9.9, 10.2], "bonds_at_the_saddle": "Ir–C 2.86 Å", "log10_prefactor": 12.7}, {"step": "CH3C(C)O* → CH3CO* + C*", "rev-vdW-DF2": [-0.16, 0.63, 5.1, 6.3, 7.0], "r²SCAN+rVV10": [-0.36, 0.52, 6.3, 7.2, 7.8], "optB88-vdW": [-0.11, 0.71, 4.3, 5.6, 6.5], "RPBE": [0.12, 0.95, 1.7, 3.4, 4.6], "bonds_at_the_saddle": "C–C 1.96 Å", "log10_prefactor": 11.8}, {"step": "Ir(C2H4)* → Ir* + C2H4*", "rev-vdW-DF2": [0.68, 1.09, 0.6, 2.5, 3.9], "r²SCAN+rVV10": [0.74, 1.11, 0.4, 2.4, 3.8], "optB88-vdW": [0.67, 1.12, 0.3, 2.3, 3.7], "RPBE": [1.04, 1.48, -3.6, -0.9, 1.0], "bonds_at_the_saddle": "Ir–C 2.36 Å", "log10_prefactor": 12.1}, {"step": "CH3CO* → CH2CO* + H*", "times": "2", "rev-vdW-DF2": [0.23, 0.95, 3.2, 4.7, 5.8], "r²SCAN+rVV10": [0.11, 0.88, 3.9, 5.4, 6.4], "optB88-vdW": [0.33, 1.08, 1.8, 3.5, 4.8], "RPBE": [0.49, 1.19, 0.6, 2.6, 4.0], "bonds_at_the_saddle": "C–H 1.48 Å", "log10_prefactor": 13.1}, {"step": "CH2CO* → CHCO* + H*", "times": "2", "rev-vdW-DF2": [-0.23, 0.38, 10.8, 11.3, 11.7], "r²SCAN+rVV10": [-0.17, 0.45, 10.1, 10.7, 11.2], "optB88-vdW": [-0.22, 0.42, 10.3, 10.9, 11.4], "RPBE": [-0.35, 0.26, 12.1, 12.4, 12.6], "bonds_at_the_saddle": "C–H 1.43 Å", "log10_prefactor": 14.7}, {"step": "CHCO* → CO* + CH*", "times": "2", "rev-vdW-DF2": [-1.31, 0.41, 9.4, 10.1, 10.6], "r²SCAN+rVV10": [-1.49, 0.37, 9.9, 10.5, 10.9], "optB88-vdW": [-1.3, 0.44, 9.2, 9.9, 10.4], "RPBE": [-1.37, 0.39, 9.6, 10.3, 10.8], "bonds_at_the_saddle": "C–C 1.66 Å", "log10_prefactor": 13.7}, {"step": "C2H4* → C2H4(g)", "times": "2", "rev-vdW-DF2": [1.39, 1.39, 2.7, 5.1, 6.8], "r²SCAN+rVV10": [1.6, 1.6, 0.4, 3.2, 5.2], "optB88-vdW": [1.35, 1.35, 3.1, 5.5, 7.1], "RPBE": [0.61, 0.61, 11.0, 12.0, 12.7], "log10_prefactor": 17.3}, {"step": "CO* → CO(g)", "times": "2", "rev-vdW-DF2": [2.18, 2.18, -6.5, -2.7, 0.0], "r²SCAN+rVV10": [2.43, 2.43, -9.2, -4.8, -1.8], "optB88-vdW": [2.13, 2.13, -6.0, -2.3, 0.4], "RPBE": [1.8, 1.8, -2.5, 0.7, 2.9], "log10_prefactor": 16.5}, {"step": "C* + H* → CH*", "rev-vdW-DF2": [-0.47, 0.63, 6.5, 7.6, 8.4], "r²SCAN+rVV10": [-0.37, 0.68, 6.0, 7.2, 8.1], "optB88-vdW": [-0.5, 0.66, 6.2, 7.3, 8.2], "RPBE": [-0.54, 0.62, 6.6, 7.7, 8.5], "bonds_at_the_saddle": "C–H 1.53 Å", "log10_prefactor": 13.2}, {"step": "2 CH* → C2H2*", "times": "3/2", "rev-vdW-DF2": [0.63, 1.26, -0.6, 1.8, 3.5], "r²SCAN+rVV10": [0.71, 1.31, -1.2, 1.3, 3.0], "optB88-vdW": [0.56, 1.23, -0.3, 2.0, 3.6], "RPBE": [0.58, 1.23, -0.3, 2.0, 3.6], "bonds_at_the_saddle": "C–C 2.33 Å", "log10_prefactor": 12.9}, {"step": "C2H2* → C2H2(g)", "times": "3/2", "rev-vdW-DF2": [3.06, 3.06, -14.7, -9.2, -5.3], "r²SCAN+rVV10": [3.38, 3.38, -18.1, -12.0, -7.7], "optB88-vdW": [2.89, 2.89, -13.0, -7.7, -4.0], "RPBE": [2.31, 2.31, -6.8, -2.6, 0.3], "log10_prefactor": 17.7}, {"step": "2 H* → H2*", "times": "2", "rev-vdW-DF2": [0.96, 1.01, 4.0, 6.0, 7.3], "r²SCAN+rVV10": [1.18, 1.19, 2.2, 4.4, 6.0], "optB88-vdW": [0.88, 0.95, 4.7, 6.5, 7.8], "RPBE": [0.77, 0.93, 4.9, 6.7, 7.9], "bonds_at_the_saddle": "H–H 0.76 Å", "log10_prefactor": 14.9}, {"step": "H2* → H2(g)", "times": "2", "rev-vdW-DF2": [0.05, 0.05, 11.1, 11.0, 11.0], "r²SCAN+rVV10": [0.06, 0.06, 11.0, 10.9, 10.9], "optB88-vdW": [0.06, 0.06, 11.0, 10.9, 10.9], "RPBE": [-0.02, 0.0, 11.8, 11.6, 11.5], "log10_prefactor": 11.4}, {"step": "Ir* → Ir(s)", "reaction_energy_eV": {"rev-vdW-DF2": -1.83, "r²SCAN+rVV10": -1.93, "optB88-vdW": -1.73, "RPBE": -1.72}}]}]}, "competing_reactions": {"fastest_steps_of_each_reactant_and_ligand": {"Ir(C2H4)2(acac)*": [{"step": "Ir(C2H4)2(acac)* + H* → Ir(C2H4)2* + Hacac*", "note": "Its top isn't a converged saddle, but is held where a learned potential's was.", "rev-vdW-DF2": [-0.41, 0.37, 10.7, 11.3, 11.7], "r²SCAN+rVV10": [-0.48, 0.55, 8.8, 9.7, 10.4], "optB88-vdW": [-0.3, 0.38, 10.6, 11.2, 11.6], "RPBE": [-0.61, 0.12, 13.0, 13.1, 13.1], "log10_prefactor": 14.6}, {"step": "Ir(C2H4)2(acac)* → Ir(CH3C(O)CC(CH3)O)(C2H4)2* + H*", "values": "as above"}, {"step": "Ir(C2H4)2(acac)* → Ir(C2H4)2* + acac*", "note": "Its top is the highest of several saddles.", "rev-vdW-DF2": [-0.51, 0.44, 8.9, 9.6, 10.2], "r²SCAN+rVV10": [-0.61, 0.47, 8.6, 9.4, 10.0], "optB88-vdW": [-0.42, 0.46, 8.7, 9.5, 10.1], "RPBE": [-0.75, 0.32, 10.2, 10.7, 11.1], "bonds_at_the_saddle": "Ir–O 2.61 Å", "log10_prefactor": 13.5}, {"step": "Ir(C2H4)2(acac)* → Ir(C2H4)2(acac)(g)", "rev-vdW-DF2": [2.49, 2.49, -6.1, -1.5, 1.6], "r²SCAN+rVV10": [3.06, 3.06, -12.2, -6.6, -2.6], "optB88-vdW": [2.48, 2.48, -6.0, -1.5, 1.7], "RPBE": [-0.33, 0.0, 13.0, 13.1, 13.1], "log10_prefactor": 20.3}], "SiH(CH3)3*": [{"step": "SiH(CH3)3* → Si(CH3)3* + H*, with no saddle by assumption", "note": "Many starts of SiH(CH3)3* fell apart as they relaxed on the learned potential PET-MAD, so the simulation lets it split and rejoin with no saddle, beside any path that has one. DFT didn't test that.", "reaction_energy_eV": {"rev-vdW-DF2": -1.47, "r²SCAN+rVV10": -1.7, "optB88-vdW": -1.39, "RPBE": -1.08}}, {"step": "SiH(CH3)3* → SiH(CH3)3(g)", "rev-vdW-DF2": [0.43, 0.43, 10.6, 11.3, 11.8], "r²SCAN+rVV10": [0.56, 0.56, 9.2, 10.2, 10.8], "optB88-vdW": [0.55, 0.55, 9.4, 10.3, 10.9], "RPBE": [-0.34, 0.0, 13.0, 13.1, 13.1], "log10_prefactor": 15.1}, {"step": "SiH(CH3)3* → Si(CH3)3* + H*", "note": "Its top isn't a converged saddle, but is held where a learned potential's was.", "rev-vdW-DF2": [-1.47, 0.16, 10.6, 10.9, 11.1], "r²SCAN+rVV10": [-1.7, 0.15, 10.6, 10.9, 11.1], "optB88-vdW": [-1.39, 0.17, 10.4, 10.7, 11.0], "RPBE": [-1.08, 0.1, 11.1, 11.3, 11.5], "log10_prefactor": 12.2}], "C2H4*": [{"step": "C2H4* → CH2CH* + H*", "rev-vdW-DF2": [-0.17, 0.28, 10.9, 11.2, 11.4], "r²SCAN+rVV10": [-0.25, 0.2, 11.7, 11.8, 12.0], "optB88-vdW": [-0.08, 0.4, 9.6, 10.1, 10.5], "RPBE": [-0.06, 0.39, 9.7, 10.2, 10.6], "bonds_at_the_saddle": "C–H 1.48 Å", "log10_prefactor": 13.6}, {"step": "C2H4* → C2H4(g)", "values": "as above"}, {"step": "C2H4* → 2 CH2*", "rev-vdW-DF2": [0.34, 1.45, -1.7, 0.9, 2.8], "r²SCAN+rVV10": [0.27, 1.45, -1.7, 0.9, 2.8], "optB88-vdW": [0.41, 1.52, -2.4, 0.4, 2.3], "RPBE": [0.42, 1.54, -2.6, 0.2, 2.1], "bonds_at_the_saddle": "C–C 2.07 Å", "log10_prefactor": 13.7}], "acac*": [{"step": "acac* → CH3C(O)CC(CH3)O* + H*", "rev-vdW-DF2": [-0.39, 0.5, 9.4, 10.2, 10.7], "r²SCAN+rVV10": [-0.48, 0.52, 9.2, 10.0, 10.5], "optB88-vdW": [-0.36, 0.51, 9.2, 10.0, 10.6], "RPBE": [-0.46, 0.32, 11.2, 11.7, 12.0], "bonds_at_the_saddle": "C–H 1.48 Å", "log10_prefactor": 14.5}, {"step": "acac* → CH3C(CH)O* + CH3CO*", "rev-vdW-DF2": [-0.71, 0.39, 9.1, 9.8, 10.3], "r²SCAN+rVV10": [-0.8, 0.41, 9.0, 9.7, 10.2], "optB88-vdW": [-0.7, 0.37, 9.3, 10.0, 10.4], "RPBE": [-0.94, 0.36, 9.5, 10.1, 10.6], "bonds_at_the_saddle": "C–C 2.10 Å", "log10_prefactor": 13.2}]}, "the_precursor_alone": {"about": "One dose and purge of the precursor on the clean face at 400 °C, in rev-vdW-DF2's simulation.", "gases_given_off_less_taken_up_per_nm2": {"H2(g)": 7.9, "CO(g)": 3.4, "Ir(C2H4)2(acac)(g)": -1.8, "C2H4(g)": 1.7, "C2H2(g)": 1.2, "Hacac(g)": 0.11, "CH2CO(g)": 0.0063}, "left_on_each_nm2": {"C*": 3.2, "CH*": 1.2, "C2*": 0.9, "CHC*": 0.27}, "one_of_its_routes": "Ir(C2H4)2(acac)(g) → Ir(s) + 2 C2H4(g) + 2 CO(g) + 5/2 H2(g) + 2 CH* + C*", "steps": [{"step": "Ir(C2H4)2(acac)(g) → Ir(C2H4)2(acac)*", "values": "as above"}, {"step": "Ir(C2H4)2(acac)* → Ir(CH3C(O)CC(CH3)O)(C2H4)2* + H*", "values": "as above"}, {"step": "Ir(CH3C(O)CC(CH3)O)(C2H4)2* → Ir(C2H4)2* + CH3C(O)CC(CH3)O*", "values": "as above"}, {"step": "CH3C(O)CC(CH3)O* → CH3C(C)O* + CH3CO*", "values": "as above"}, {"step": "Ir(C2H4)2* → Ir(C2H4)* + C2H4*", "values": "as above"}, {"step": "CH3C(C)O* → CH3CO* + C*", "values": "as above"}, {"step": "Ir(C2H4)* → Ir* + C2H4*", "values": "as above"}, {"step": "CH3CO* → CH2CO* + H*", "times": "2", "values": "as above"}, {"step": "CH2CO* → CHCO* + H*", "times": "2", "values": "as above"}, {"step": "CHCO* → CO* + CH*", "times": "2", "values": "as above"}, {"step": "C2H4* → C2H4(g)", "times": "2", "values": "as above"}, {"step": "CO* → CO(g)", "times": "2", "values": "as above"}, {"step": "2 H* → H2*", "times": "5/2", "values": "as above"}, {"step": "H2* → H2(g)", "times": "5/2", "values": "as above"}, {"step": "Ir* → Ir(s)", "values": "as above"}]}, "by_thermodynamics": {"about": "Each reactant's most favourable overall reaction by itself or with the film, whatever its rate, among the calculated solids and this network's gases, by rev-vdW-DF2's free energy at 300 °C.", "Ir(C2H4)2(acac)": {"reaction": "Ir(C2H4)2(acac)(g) → Ir(s) + 17/4 C(s) + CO2(g) + 15/4 CH4(g)", "electronic energy, and free energy at 200, 300 and 400 °C with each gas at 1 bar, in eV": {"rev-vdW-DF2": [-4.35, -6.82, -7.28, -7.73], "r²SCAN+rVV10": [-4.37, -6.84, -7.31, -7.76], "optB88-vdW": [-4.28, -6.75, -7.21, -7.66], "RPBE": [-4.21, -6.68, -7.14, -7.59]}, "agreement": "The functionals agree on the sign at 300 °C, where they differ by up to 0.17 eV, or 2% of its mean size."}, "SiH(CH3)3": {"reaction": "3 Ir(s) + SiH(CH3)3(g) → Ir3Si(s) + 1/2 C(s) + 5/2 CH4(g)", "electronic energy, and free energy at 200, 300 and 400 °C with each gas at 1 bar, in eV": {"rev-vdW-DF2": [-1.83, -2.56, -2.71, -2.85], "r²SCAN+rVV10": [-1.91, -2.64, -2.79, -2.94], "optB88-vdW": [-1.65, -2.38, -2.53, -2.67], "RPBE": [-1.81, -2.54, -2.69, -2.83]}, "agreement": "The functionals agree on the sign at 300 °C, where they differ by up to 0.26 eV, or 10% of its mean size."}}, "decomposition_in_the_gas": {"method": "Single points in Gaussian bases in our DFT code, on PBE0-D3(BJ) structures, for the single steps that a search with the learned potential OrbMol-v2 found likeliest. Saddles have transition-state theory's rates, and bonds that break without one a ceiling, from rejoining at every collision. The rates are for 10 Pa of the vapour in 100 Pa of N2, and are forward ones alone, so less is lost where the products rejoin. Surfaces, chains and routes of several steps aren't counted, and can be far faster. Against 5 measured rates of silanes' and aluminium alkyls' eliminations at high pressure, the rates were off by a mean factor of 18.1 in ωB97M-V, 19.8 in PBE0-D3(BJ) and 86.0 in r²SCAN-D4. As free-energy barriers, in ωB97M-V, 8 differences between them of over 0.2 eV (0.68 on average) were 29% off, and 100% had the right sign. So ωB97M-V missed our pass mark (tenfold, with differences under 50% off and 85% right in sign). No transition metal's rate was checked, nor the slowing at low pressure. These rates aren't in the simulation.", "Ir(C2H4)2(acac)": {"no_result": "It isn't given here."}, "SiH(CH3)3": {"fastest_at_400_°C": "SiH(CH3)3 → Si(CH3)2 + CH4", "log10 of the calculated channels' forward rate per second at 200, 300 and 400 °C": {"ωB97M-V": [-21.5, -15.3, -10.8], "PBE0-D3(BJ)": [-20.0, -14.0, -9.5], "r²SCAN-D4": [-19.3, -13.0, -8.4], "ωB97M(2)": [-22.0, -15.7, -11.0], "CCSD(T)": [-21.1, -14.9, -10.3]}}}}, "simulated_growth": {"about": "Simulated every 25 °C. Growth is the metal's atoms a nm² in the last cycle, and counts from 0.15. It's unlimited, as in chemical vapour deposition, if it's over 30 or if a dose of the precursor by itself still deposits over a quarter as much after 200 to 1,900 s of it, on the shared steps, which lack any traps or routes that this cycle's add. That deposit may then still be changing, by tenfold or more. What one reactant deposits otherwise is named at about that share, and etching is a net loss of the metal. Such rates assume an endless supply of gas. Self-limited growth needn't be saturated, since the cycle may clear the residues that stop a reactant by itself. A window is where growth is self-limited, the metal's share of the deposit is within 9 at.% of the film's, the precursor doesn't go on depositing with its residues, and no foreign solid is named. One is named only if it's favoured at the end of every dose (in unlimited growth, of the precursor's), among the elements and the incomplete set of compounds, nearly all binary, that were calculated. The face also has to hold over one atom a nm² of each of its foreign elements, even if only in whole ligands, so a solid may be favoured within a window too. Of several, the one that gains most for each of its atoms is named, though another may be more stable. All four functionals put every checked deposition from a halide, a carbonyl or RuO4 too far uphill, by about half of its enthalpy's mean size, so a lack of growth, or etching, may be false even where they agree.", "doubt": "The precursor's carbon has no sink in the model's main runs, so any that stays shuts the face, and limits the growth by assumption. A lack of deposition by the precursor alone, or a window's upper end, is therefore no sign that it's stable. In the other limit, if its carbon can also become graphite with no barrier, which may be too easy, the precursor alone first goes on depositing at 150 °C in rev-vdW-DF2. Only bare C atoms and chains become graphite, so any other fragments can jam the face, and delay that by over 100 K.", "rev-vdW-DF2": {"outcomes": {"50 to 325 °C": "no growth of Ir, with solid C favoured", "350 to 650 °C": "unlimited growth, with solid C favoured"}, "°C": [100, 150, 200, 250, 300, 350, 400], "Ir in a cycle": [0, 0, 0, 0.0053, 0.065, 0.26, 0.45], "Ir from the precursor alone, with no sink for its carbon": [0.024, 0, 0, 0, 0.037, 0.18, 0.4], "Ir from the precursor alone, if its residues can form solids, and its carbon graphite, with no barrier": [0.028, 0.17, 2.0, 25, 220, 1400, 6400], "C left in broken ligands by its first dose": [9.4, 9.5, 10, 11, 9.8, 8.1, 6.7], "at_325_°C_where_the_cycles_give_no_growth": {"left_on_each_nm2": {"Si*": 10, "CH*": 4.3, "C*": 1.4, "CHC*": 0.65}, "most_limiting_step": "C2H2* → C2H2(g), in the dose and purge of SiH(CH3)3. Its barrier on the bare face is 3.06 eV. Made ten times faster both ways, it raises the growth a few cycles later from 0.15 to 0.52, the most of 20 tried that pile up no residue. Over the last 20 of 200 more cycles the mean growth is 0.52 with that haste, and 0.15 without."}}, "r²SCAN+rVV10": {"outcomes": {"50 to 325 °C": "no growth of Ir, with solid C favoured", "350 to 650 °C": "unlimited growth, with solid C favoured"}, "°C": [100, 150, 200, 250, 300, 350, 400], "Ir in a cycle": [0, 0, 0, 0, 0.031, 0.17, 0.49], "Ir from the precursor alone, with no sink for its carbon": [0.016, 0, 0, 0, 0.021, 0.11, 0.4], "Ir from the precursor alone, if its residues can form solids, and its carbon graphite, with no barrier": [0.017, 0.031, 0.45, 4.9, 44, 300, 1600], "C left in broken ligands by its first dose": [11, 11, 11, 9.8, 10, 9.6, 8.7], "at_325_°C_where_the_cycles_give_no_growth": {"left_on_each_nm2": {"CH*": 7.2, "Si*": 7.1, "SiCH3*": 1.8, "CHC*": 0.7}, "most_limiting_step": "C2H2* → C2H2(g), in the dose and purge of SiH(CH3)3. Its barrier on the bare face is 3.38 eV. Made ten times faster both ways, it raises the growth a few cycles later from 0.076 to 0.22, the most of 25 tried that pile up no residue. Over the last 20 of 200 more cycles the mean growth is 0.23 with that haste, and 0.083 without."}}, "optB88-vdW": {"outcomes": {"50 to 275 °C": "no growth of Ir, with solid C favoured", "300 to 650 °C": "unlimited growth, with solid C favoured"}, "°C": [100, 150, 200, 250, 300, 350, 400], "Ir in a cycle": [0.0085, 0, 0, 0.017, 0.22, 1.1, 2.3], "Ir from the precursor alone, with no sink for its carbon": [0.018, 0, 0, 0.006, 0.094, 0.7, 2.2], "Ir from the precursor alone, if its residues can form solids, and its carbon graphite, with no barrier": [0.018, 0.24, 2.7, 32, 280, 1700, 7500], "C left in broken ligands by its first dose": [9.1, 9.1, 13, 14, 14, 10, 5.5], "at_275_°C_where_the_cycles_give_no_growth": {"left_on_each_nm2": {"Si*": 6.2, "CH3C(C)O*": 3.1, "CH*": 2.5, "SiCH3*": 2.4}, "most_limiting_step": "C2H2* → C2H2(g), in the dose and purge of SiH(CH3)3. Its barrier on the bare face is 2.89 eV. Made ten times faster both ways, it raises the growth a few cycles later from 0.067 to 0.2, the most of 20 tried that pile up no residue. Over the last 20 of 200 more cycles the mean growth is 0.2 with that haste, and 0.067 without."}}, "RPBE": {"outcomes": {"50 to 650 °C": "no growth of Ir, with solid C favoured"}, "°C": [100, 150, 200, 250, 300, 350, 400], "Ir in a cycle": [0, 0, 0, 0, 0, 0, 0], "Ir from the precursor alone, with no sink for its carbon": [0, 0, 0, 0, 0, 0, 0], "Ir from the precursor alone, if its residues can form solids, and its carbon graphite, with no barrier": [0, 0, 0, 0, 0, 0, 0], "C left in broken ligands by its first dose": [0, 0, 0, 0, 0, 0, 0], "at_400_°C_where_the_cycles_give_no_growth": {"left_on_each_nm2": {"Si*": 8.8, "C*": 3.9}, "most_limiting_step": "Ir(C2H4)2(acac)* → Ir(C2H4)2* + acac*, in the dose and purge of Ir(C2H4)2(acac). Its barrier on the bare face is 0.32 eV. Made ten times faster both ways, it raises the growth a few cycles later from 1.8e-07 to 1.1e-06, the most of 25 tried that pile up no residue. Over the last 20 of 200 more cycles the mean growth is 1.1e-06 with that haste, and 1.8e-07 without."}}, "rev-vdW-DF2, if every adsorbate crowds every other": {"50 to 350 °C": "no growth of Ir, with solid C favoured", "375 to 650 °C": "no growth of Ir, with solid IrSi favoured"}}, "one_simulated_cycle": {"about": "Cycle 100 of rev-vdW-DF2's simulation at 350 °C, on each nm². Only the largest amounts are given.", "doses": [{"dose": "Ir(C2H4)2(acac)", "gases_given_off_less_taken_up": {"C2H4(g)": 0.5, "CO(g)": 0.46, "Ir(C2H4)2(acac)(g)": -0.26, "H2(g)": 0.21, "C2H2(g)": 0.18}, "left_after_its_purge": {"Si*": 10, "CH*": 3.5, "C*": 1.7, "CHC*": 0.62, "C2*": 0.57, "CH2C*": 0.086}}, {"dose": "SiH(CH3)3", "gases_given_off_less_taken_up": {"H2(g)": 0.34, "C2H2(g)": 0.24, "CO(g)": 0.062}, "left_after_its_purge": {"Si*": 10, "CH*": 2.7, "C*": 2.3, "C2*": 0.68, "CHC*": 0.51}}]}, "simulated_window_up_to_400_°C": {"rev-vdW-DF2": "none", "r²SCAN+rVV10": "none", "optB88-vdW": "none", "RPBE": "none", "agreement": "No functional has one.", "rev-vdW-DF2, if every adsorbate crowds every other": "none"}}